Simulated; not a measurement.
{"formula": "MnRh2S4", "space_group": "Fd-3m", "property": "surface energy and band edges", "of": {"face": "(1 1 1)", "termination": "half a plane of Rh, with Mn at 0.72 Å beneath it as cut"}, "method": {"name": "r²SCAN on a slab, with HSE06 for the band edges that are marked so", "program": "dft"}, "notes": ["The cut leaves half of one plane on each side, and a face that ends in a whole plane can have very different values.", "The cut breaks 6.9 Rh–S (2.38 Å) and 4.6 Mn–S (2.40 Å) bonds per nm², for the two new faces together.", "The slab is bare and stoichiometric. A learned potential (PET-OMat) chose its cut and starting positions, from which r²SCAN relaxed it, with its middle held.", "The remaining notes are on the crystal's structure and ground state.", "r²SCAN can choose the wrong magnetic order, or give one to a crystal that really has none."], "caution": "Some of these results are doubtful; see the notes after them.", "structure": {"origin_choice": 2, "cell": {"a": 10.012}, "sites": [["Mn", "8a", 0.125, 0.125, 0.125], ["Rh", "16d", 0.5, 0.5, 0.5], ["S", "32e", 0.2631, 0.2631, 0.2631]], "relaxed_in": "r²SCAN", "starting_structure": "a calculated one from the Alexandria database", "slab": {"atoms": 84, "thickness_A": 17.3, "surface_cell": {"a": 7.08, "b": 12.26, "gamma": 90.0}}}, "values": {"surface_energy_J_per_m2": null, "ionisation_energy_eV": null, "electron_affinity_eV": null}, "ground_state": {"method": "r²SCAN", "program": "dft", "energy_above_hull_meV_per_atom": 0, "magnetic_order": "antiferromagnetic"}, "notes_on_the_results": {"notes": ["The slab, or the cell that it's set against, may not have kept the crystal's state of spins and orbitals, since the slab has under a quarter of that cell's gap. So its figures are unreliable, and none is given as a value.", "The remaining notes are on the crystal's structure and ground state.", "Without a U, the gap in r²SCAN of a compound with moments on an open d shell can be several times too narrow."], "on_the_method": {"known_error": "None applies, since it gives no value."}}, "run_times": {"this_property": ["The learned potential PET-OMat, first guess at the structure, which DFT may not use (14 atoms): 14 s on 4 vCPUs (AMD EPYC).", "The learned potential PET-OMat, screening and relaxations of candidate slabs, 3 runs (at most 96 atoms): from 1.7 min (1 face) to 5.6 min (7 faces) on 16 vCPUs (AMD EPYC), summing to 9.7 min.", "r²SCAN single point, 24 runs (spin-polarised): from 23 s (28 atoms, 56 k-points) to 8.8 min (112 atoms, 32 k-points, cell with vacuum) on 16 vCPUs (AMD EPYC), summing to 71 min.", "r²SCAN single point, 4 runs (spin-polarised): from 30 s (14 atoms, 112 k-points) to 70 s (14 atoms, 120 k-points) on 4 vCPUs (AMD EPYC), summing to 3.1 min.", "r²SCAN relaxation in a fixed cell, 12 runs (spin-polarised, cell with vacuum): from 33 s (28 atoms, 36 k-points, 3 steps) to 8.6 min (84 atoms, 18 k-points, 6 steps) on 16 vCPUs (AMD EPYC), summing to 43 min.", "r²SCAN single point with band energies, 4 runs (spin-polarised, cell with vacuum): from 80 s (42 atoms, 64 k-points, bands at 7 k-points) to 14 min (112 atoms, 32 k-points, bands at 14 k-points) on 16 vCPUs (AMD EPYC), summing to 34 min.", "r²SCAN single point with band energies, 2 runs (14 atoms, bands at 1 k-point, spin-polarised): 10 s (4×4×4 k-mesh) and 13 s (3×3×3 k-mesh) on 4 vCPUs (AMD EPYC).", "HSE06 single point with band energies (14 atoms, 3×3×3 k-mesh, bands at 2 k-points, spin-polarised): 26 s on 16 vCPUs (AMD EPYC).", "HSE06 single point, 4 runs (spin-polarised, cell with vacuum): from 7.4 min (42 atoms, 6 k-points) to 21 min (84 atoms, 6 k-points) on 16 vCPUs (AMD EPYC), summing to 48 min.", "Together these used 55 vCPU-hours.", "These runs were for 5 cuts of its faces together."]}}